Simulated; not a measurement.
{"formula": "BaAgZnF6", "space_group": "C2", "property": "relaxed structure and formation energy", "method": {"name": "r²SCAN", "program": "dft", "known_error": "On oxides and halides in our tests, it missed measured formation enthalpies by 0.07 eV per atom and volumes by 1% on average. Its competing phases and elements may have used any of our builds. Put on one zero, their energies agreed within 0.13 meV per atom in nine of ten, but about one magnetic run in fifty ended in another state."}, "notes": ["A learned potential took the relaxation's first steps, and DFT finished it. No distortion of lower symmetry was looked for, except any that an order of spins or orbitals brings, so the crystal may be unstable against one.", "The hull is built from a list of measured and predicted phases of these elements, in the same method. Most of those were relaxed by a learned potential and then loosely by DFT, which in a few left the potential's cell as it was.", "In our tests the cohesive energies of 22 transition metals missed by 0.4 eV per atom on average, and a compound carries its elements' errors in proportion.", "A label such as F1 counts that element's sites, in the structure's order.", "The formation energy is relative to fcc Ag, bcc Ba, hcp Zn and F₂ molecules.", "Our list of phases has no other structure of this formula, so none was compared.", "r²SCAN can choose the wrong magnetic order, or give one to a crystal that really has none."], "caution": "Some of these results are doubtful; see the notes after them.", "values": {"formation_energy_eV_per_atom": -2.657, "energy_above_hull_meV_per_atom": 60, "cohesive_energy_eV_per_atom": 3.95, "band_gap_eV": 1.09, "gap_is_direct": false, "least_direct_gap_eV": 1.13, "density_g_per_cm3": 4.66, "volume_Å3_per_atom": 16.8, "magnetic_order": "ferromagnetic", "kind_of_order_is_decided_in_this_method": false, "net_moment_μB_per_formula_unit": 1.0, "dimensions_of_bonding": 3, "is_polar": true, "nearest_neighbours_Å": {"Zn–F": 1.96, "Ag–F": 2.11, "Ba–F": 2.57}, "neighbours": {"Ag": "6 F (2 at 2.11, 2 at 2.12 and 2 at 2.46 Å) [AgF₆ octahedron, uneven bonds, angles 75 to 96°]", "Ba": "6 F (2 at 2.57, 2 at 2.63 and 2 at 2.65 Å) [BaF₆ octahedron, angles 85 to 105°]", "Zn": "6 F (2 at 1.96, 2 at 2.07 and 2 at 2.09 Å) [ZnF₆ octahedron, angles 81 to 102°]", "F1": "1 Zn at 2.07 Å, 1 Ag at 2.11 Å (Zn–F–Ag 100°) and 1 Ba at 2.63 Å", "F2": "1 Zn at 1.96 Å, 1 Ag at 2.46 Å and 1 Ba at 2.57 Å", "F3": "1 Zn at 2.09 Å, 1 Ag at 2.12 Å (Zn–F–Ag 102°) and 1 Ba at 2.65 Å"}, "shortest_distances_of_other_pairs_Å": {"Ag–Zn": 3.21}, "lowest_mixture_of_other_formulas": [{"formula": "Ba6Zn7F26", "space_group": "C2/m", "share_of_atoms": 0.619, "formation_energy_eV_per_atom": -3.351, "structure_is_from": "the Materials Project"}, {"formula": "AgF2", "space_group": "Pbca", "share_of_atoms": 0.286, "formation_energy_eV_per_atom": -1.328, "structure_is_from": "the Materials Project"}, {"formula": "BaAgF4", "space_group": "I4/mcm", "share_of_atoms": 0.095, "formation_energy_eV_per_atom": -2.764, "structure_is_from": "OQMD"}], "energy_above_that_mixture_meV_per_atom": 60}, "structure": {"cell": {"a": 5.8, "b": 9.417, "c": 5.54, "beta": 92.41}, "sites": [["Ag", "2a", 0, 0, 0], ["Ba", "2b", 0, 0.3284, 0.5], ["Zn", "2a", 0, 0.6594, 0], ["F", "4c", 0.134, 0.827, 0.203], ["F", "4c", 0.1505, 0.5286, 0.2335], ["F", "4c", 0.197, 0.1571, 0.1901]], "relaxed_in": "r²SCAN", "before_relaxation": {"source": "a calculated one from the Alexandria database", "space_group": "C2", "cell": {"a": 5.905, "b": 9.633, "c": 5.58, "beta": 92.23}, "sites": [["Ag", "2a", 0, 0, 0], ["Ba", "2b", 0, 0.3305, 0.5], ["Zn", "2a", 0, 0.6599, 0], ["F", "4c", 0.133, 0.8265, 0.2056], ["F", "4c", 0.1502, 0.528, 0.2318], ["F", "4c", 0.1953, 0.1568, 0.1941]]}}, "notes_on_the_results": {"notes": ["The lowest orders that were compared lie within 1 meV per magnetic atom of each other, so in this method the crystal would order only below about 10 K, if at all, unless other pairs of spins couple more strongly.", "Through its 6 F, Ag shares edges with 3 Zn, and corners with 6 Ba. Through its 6 F, Ba shares corners with 6 Ag and 6 Zn. Through its 6 F, Zn shares edges with 3 Ag, and corners with 6 Ba.", "The magnetic order is undecided, since the lowest states are too close to rank with confidence.", "The gap depends on the order: in r²SCAN and on the same k-points, another state, with opposed spins and no net moment, has a gap that is 0.05 eV wider.", "The band gap is indirect, from the zone-boundary point k = (0, 0, 0.5) to the zone-boundary point k = (0, 1, 0.5). Both edges of the gap belong to the minority spin. The least direct gap within one spin lies at a point near k = (0, 0.67, 0.5). Here k is in the reciprocal axes of the conventional cell.", "Without a U, the gap in r²SCAN of a compound with moments on an open d shell can be several times too narrow."]}, "run_times": {"relaxation_and_ground_state": ["The learned potential PET-MAD, first guess at the structure, which DFT may not use (9 atoms): 10 s on 4 vCPUs (AMD EPYC).", "r²SCAN single point, 7 runs: from 8 s (9 atoms, 60 k-points, light settings) to 27 s (18 atoms, 32 k-points, spin-polarised, light settings) on 4 vCPUs (AMD EPYC), summing to 1.9 min.", "r²SCAN single point, 4 runs (spin-polarised): from 6 s (18 atoms, 32 k-points, light settings) to 20 s (18 atoms, 128 k-points) on 16 vCPUs (AMD EPYC), summing to 57 s.", "r²SCAN relaxation (9 atoms, 60 k-points, spin-polarised, 5 steps): 7 s on 16 vCPUs (AMD EPYC).", "r²SCAN single point with band energies, 2 runs (9 atoms, 256 k-points, spin-polarised): 17 s (bands at 19 k-points) and 26 s (bands at 119 k-points) on 16 vCPUs (AMD EPYC).", "Together these used 37 vCPU-minutes."]}}